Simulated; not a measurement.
{"formula": "Sc3CoPt2", "space_group": "Cmmm", "property": "magnetocrystalline anisotropy and orbital moments", "method": {"name": "r²SCAN with spin–orbit coupling, in the projected form, by second variation, summed by tetrahedra", "program": "dft", "known_error": "On 20 ferromagnetic metals in our tests, given their measured structures and orders, it had the measured easy direction for 16 and the anisotropy constant within a factor of two for 10, but another order can reverse its sign. r²SCAN has no unique form for spins that can tilt. On 60 random magnets with small cells, in the DFT code but with smearing, older PAW data and coarser k-meshes, the spin–orbit part in its multicollinear form, which we trust less, differed from the projected form's by a median of 21%, and had the other sign for 6. In the projected form, second variation came within 10% of self-consistent runs for 56 of the 58 of those that had both."}, "notes": ["With so heavy an element, second variation can be a third off a self-consistent result.", "The anisotropy is for 0 K, and includes the dipolar energy. We haven't tested the orbital moments against measurements.", "An element's sites are numbered as they come in the structure.", "The remaining notes are on the crystal's structure and ground state.", "r²SCAN puts the magnetic metals Cr, Fe and Co too low in energy beside many of their compounds, so one that has been made can seem unstable, most of all where that element is among its competing phases.", "r²SCAN can give a metal moments that are too large, or that the real one lacks, and can choose the wrong order."], "structure": {"cell": {"a": 4.605, "b": 13.82, "c": 6.446}, "sites": [["Sc", "4k", 0, 0, 0.2474], ["Sc", "8n", 0, 0.3309, 0.2443], ["Co", "4i", 0, 0.1666, 0], ["Pt", "2b", 0.5, 0, 0], ["Pt", "2c", 0.5, 0, 0.5], ["Pt", "4j", 0, 0.1647, 0.5]], "relaxed_in": "r²SCAN", "starting_structure": "a calculated one from the Alexandria database"}, "values": {"anisotropy_constant_MJ_per_m3": 1.34, "anisotropy_energy_meV_per_magnetic_atom": 0.86, "easy_axis": "c", "hard_axis": "a", "direction_is_clear_of_the_k_point_error": true, "spin_magnetisation_T": 0.12, "orbital_moments_μB": {"spins along c": {"Sc1": -0.015, "Sc2": -0.008, "Co": 0.053, "Pt1": 0.035, "Pt2": 0.003, "Pt3": 0.007}, "spins along b": {"Sc1": -0.006, "Sc2": -0.012, "Co": 0.051, "Pt1": 0.021, "Pt2": 0.002, "Pt3": 0.021}}}, "ground_state": {"method": "r²SCAN", "program": "dft", "energy_above_hull_meV_per_atom": 2, "magnetic_order": "ferromagnetic"}, "notes_on_the_results": {"notes": ["Spin–orbit coupling is added to the collinear state by second variation. In r²SCAN the spin moments within atomic spheres are Sc1 −0.06, Sc2 −0.11, Co 1.58, Pt1 0.11, Pt3 0.06 μB.", "The easiest direction is c. Spins along b cost 0.86 meV per magnetic atom more, and along a, the hardest, 1.01. The barrier between the first two is K = 1.34 MJ/m³, to within about 0.07 from the k-points and how they are summed.", "In meV per magnetic atom, the energy along b less that along c is made of +0.91 from spin–orbit coupling in second variation with smearing, −0.05 from removing the smearing and −0.01 from the dipolar fields between the atoms (without a sample's shape). Half the change in each element's spin–orbit energy is Sc −0.03, Co −0.02, Pt +1.11. That splits what two elements cause together equally between them, and would add up to the first part if second order were exact.", "Orbital moments are means over a site's atoms, projected on orthogonalised (Löwdin) atomic orbitals, in second variation, and positive where parallel to the atom's spin.", "The anisotropy field 2|K|/M would be 27.9 T and the hardness 10.76, but no field, magnetic hardness or energy product is given as a value where μ₀M is under 0.2 T.", "The dipolar part is summed over the spin density of the run without spin–orbit coupling. It leaves out each atom's field on itself, taking an atom to be all the points that lie nearest to it.", "In its projected form, r²SCAN sees the spin density only along the direction that is being tested, so a tilt of the spins away from that direction has no exchange field.", "The finest k-mesh has 8,100 points. The directions' energies are summed on it by tetrahedra, which have no smearing but converge more slowly with the k-mesh. The density, the spin and orbital moments and the elements' shares have a Gaussian smearing of 0.1 eV. The PAW data and the cutoff, of 627 eV, are the defaults of the DFT code."]}, "run_times": {"this_property": ["r²SCAN single point (12 atoms, 300 k-points, spin-polarised): 37 s on 8 vCPUs (Intel Xeon).", "NumPy and SciPy, dipolar sum over the spin density: 5 s on 8 vCPUs (Intel Xeon).", "r²SCAN single point with force-theorem magnetic anisotropy, continued from the converged state, 2 runs (12 atoms, 300 k-points, spin-polarised): 4.8 min (2,400-point k-mesh for the non-self-consistent bands) and 12 min (8,100-point k-mesh for the non-self-consistent bands) on 8 vCPUs (Intel Xeon).", "Together these used 2.3 vCPU-hours."]}}